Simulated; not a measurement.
{"property": "how strain changes a hop's barrier", "host": "β-Ga2O3", "formula": "Ga2O3", "defect": "an interstitial Au", "symbol": "Au_i", "method": "Plane-wave PAW DFT, in a supercell of 170 sites with one k-point away from Γ, Gaussian smearing of 0.01 eV and no symmetry, at 0 K and without vibrations, dispersion or spin–orbit coupling. The starts are the lowest form and the highest saddle of the lowest path for long-range travel that a search with elastic bands had found in r²SCAN, without strain and with an older build. r²SCAN relaxed the atoms to 0.005 eV/Å without strain, and to 0.01 at each strain of the series. The saddle, to twice those forces, came from a minimum-mode search that tested its curvature and order once but not its ends, and was mostly followed by relaxations across that mode and our own Newton steps along it. HSE06 and PBEsol each moved the atoms again, without strain. Each method has its own lattice and elastic constants, and its cutoff's middle is 570 eV in r²SCAN, 510 eV in HSE06 and 510 eV in PBEsol. Each relaxed cell was searched for lower electronic states. A strained one starts from the unstrained structure and magnetic order, so another form may come lower under strain. Dipoles come from the stress less the perfect supercell's, averaged over the defect's own symmetry. Charged formation energies have Kumagai and Oba's correction, with r²SCAN's static permittivity and its slope in the strain. Their dipoles take the band edge's own slope, in place of the program's estimated offset. A barrier is a plain difference of energies.", "known_error": "This kind missed its check against measurements. The main methods missed five measured migration volumes, all small, by 93% of their mean size on average. Only one was in a host with a gap, germanium, where r²SCAN has the right sign but over twice the size. No saddle's anisotropy was checked. A migration volume can depend on the supercell's size, mostly in oxides and Ge. In r²SCAN a larger supercell changed 13 of 77 migration volumes by over 10% and 0.5 Å³, with a median of 19% among those. Ten of them were among the 32 in oxides, and two among the five in Ge.", "definitions": "Strain and stress are positive in tension. The conventional cell's a lies along x and its b in the plane of x and y, and tensors are listed as xx, yy, zz, yz, xz and xy. The elastic dipole is minus the formation energy's slope in the strain, with the atoms' chemical potentials fixed. The relaxation volume is that energy's slope in the pressure, where 1 Å³ is 6.24 meV/GPa. It's the crystal's change of volume at a fixed number of sites. An atom's listed neighbours are only its nearest, and may leave out bonds that are over about a tenth longer. A charged defect's values depend on where its electrons go, and have the Fermi level tied to the valence band's top unless they name the conduction band. Where a strain splits either edge, dipoles and slopes take its mean. The barrier is the saddle's energy over the lowest form's, which needn't lie beside it, and leaves out the defect's formation. The migration dipole is the saddle's less the mean over the lowest form's orientations, and a positive migration volume means that pressure raises the barrier. Under biaxial strain the crystal is a film on the named plane with a free face, and under uniaxial stress a bar along the named direction with free sides, both by linear elasticity.", "notes": ["This charge needn't be the stable one at a given Fermi level.", "Without strain, one such path runs only along one line, or any equivalent one, and the search found none as low that spreads further.", "The series has no value for the saddle at a biaxial strain of -2%, since the search left this saddle."], "host_crystal": {"space_group": "C2/m", "a_b_c_Å": {"r²SCAN": [12.256, 3.04, 5.809], "HSE06": [12.279, 3.042, 5.808], "PBEsol": [12.279, 3.047, 5.81]}, "β_in_r²SCAN_degrees": 103.8, "volume_per_atom_Å3": {"r²SCAN": 10.51, "HSE06": 10.53, "PBEsol": 10.56}, "bulk_modulus_GPa": {"r²SCAN": 181, "HSE06": 181, "PBEsol": 168}, "elastic_constants_in_r²SCAN_GPa": {"C11": 243, "C12": 126, "C13": 138, "C15": -20, "C22": 355, "C23": 84, "C25": 13, "C33": 355, "C35": 9, "C44": 55, "C46": 19, "C55": 74, "C66": 99}, "band_gap_eV": {"r²SCAN": 3.02, "HSE06": 4.19, "PBEsol": 2.23}, "gap_under_pressure_meV_per_GPa": {"r²SCAN": 45.0, "HSE06": 46.3, "PBEsol": 45.6}}, "lowest_form": {"charge": 1, "net_spin_μB": 0, "structure_in_r²SCAN": {"point_group_within_0.1_Å": "-1", "in_words": "One Au lies between the sites, with 2 O at 1.97 Å, 2 Ga at 2.52 Å and 2 Ga at 2.72 Å. One O has 2 Ga at 1.94 to 2.00 Å, 1 Au at 1.97 Å and 1 Ga at 2.19 Å, and lies 0.50 Å from a site of O, which in the perfect crystal has 3 neighbours at a mean 1.91 Å. The host's other largest moves are O by 0.49 Å, Ga by 0.37 Å and Ga by 0.36 Å.", "nearest_atoms_Å": ["O 0.84 0.43 -0.28", "Au -0.84 -0.43 0.28", "Ga 0.78 1.91 -1.53", "O -2.52 -1.30 0.83", "Ga 1.06 0.39 1.71", "Ga 0.89 -1.27 -1.65", "Ga -2.75 -1.25 -1.15", "Ga -2.57 0.41 2.20"]}, "Bader_charges_and_volumes_in_r²SCAN": "Au +0.32 e and 17.5 Å³; O -1.18 e and 10.7 Å³; the perfect host's Ga +1.99 e and 7.7 Å³; the perfect host's O -1.33 e and 12.4 Å³", "elastic_dipole_eV": {"r²SCAN": [23.0, 19.4, 21.3, 4.0, 0.1, 2.3], "HSE06": [23.2, 19.0, 20.6, 4.0, 0.7, 2.4], "PBEsol": [20.9, 17.8, 19.9, 3.7, 0.2, 2.1]}, "relaxation_volume_Å3": {"r²SCAN": 19.1, "HSE06": 18.9, "PBEsol": 18.8}, "relaxation_volume_with_the_Fermi_level_at_the_conduction_band_Å3": {"r²SCAN": 26.3, "HSE06": 26.3, "PBEsol": 26.1}}, "saddle": {"charge": 1, "net_spin_μB": 0, "structure_in_r²SCAN": {"point_group_within_0.1_Å": "m", "in_words": "One Au lies between the sites, with 1 O at 1.99 Å, 2 O at 2.24 Å, 1 Ga at 2.45 Å and 3 Ga at 2.66 to 2.69 Å. One O has 2 Ga at 1.98 Å, 1 Au at 1.99 Å and 1 Ga at 2.17 Å, and lies 0.66 Å from a site of O, which in the perfect crystal has 3 neighbours at a mean 1.91 Å. The host's other largest moves are Ga by 0.42 Å, Ga by 0.34 Å, O by 0.33 Å and O by 0.33 Å.", "nearest_atoms_Å": ["O -0.93 0.00 0.34", "Au 0.93 0.00 -0.34", "Ga -0.78 1.57 1.52", "Ga -0.78 -1.58 1.53", "Ga -1.01 0.00 -1.83", "O 2.45 1.52 -0.97", "O 2.46 -1.52 -0.97", "Ga 2.70 1.55 0.91", "Ga 2.70 -1.55 0.92", "Ga 2.75 0.00 -2.32"]}, "Bader_charges_and_volumes_in_r²SCAN": "Au +0.30 e and 17.7 Å³; O -1.15 e and 10.2 Å³", "elastic_dipole_eV": {"r²SCAN": [25.3, 16.4, 22.4, 0.0, -1.8, 0.0], "HSE06": [25.5, 16.1, 21.2, 0.0, -1.1, 0.0], "PBEsol": [22.9, 15.2, 20.9, 0.0, -1.5, 0.0]}, "relaxation_volume_Å3": {"r²SCAN": 19.4, "HSE06": 19.1, "PBEsol": 19.2}, "relaxation_volume_with_the_Fermi_level_at_the_conduction_band_Å3": {"r²SCAN": 26.6, "HSE06": 26.5, "PBEsol": 26.5}}, "hop": {"largest_moves_between_its_ends": "Au by (0.0, 1.5, 0.0) Å", "barrier_eV": {"r²SCAN": 0.7, "HSE06": 0.69, "PBEsol": 0.68}, "migration_dipole_eV": {"r²SCAN": [2.3, -3.0, 1.1, 0.0, -1.9, 0.0], "HSE06": [2.3, -2.9, 0.6, 0.0, -1.7, 0.0], "PBEsol": [2.1, -2.6, 0.9, 0.0, -1.6, 0.0]}, "migration_volume_Å3": {"r²SCAN": 0.3, "HSE06": 0.2, "PBEsol": 0.4}, "slopes_of_the_barrier": {"meV_per_%_of_biaxial_strain": {"(0 0 1)": {"r²SCAN": 18, "HSE06": 12, "PBEsol": 14}}, "meV_per_%_of_strain_under_uniaxial_stress": {"[1 0 0]": {"r²SCAN": -21, "HSE06": -24, "PBEsol": -19}}}, "classical_rates_with_an_assumed_prefactor_of_1e13_per_s": {"at_400_°C": {"log10_of_hops_per_s": {"r²SCAN": 7.7, "HSE06": 7.8, "PBEsol": 7.9}, "factor_at_1_GPa_of_pressure": {"r²SCAN": 0.97, "HSE06": 0.97, "PBEsol": 0.96}, "range_of_the_methods_in_decades": 0.1}, "at_1000_°C": {"log10_of_hops_per_s": {"r²SCAN": 10.2, "HSE06": 10.3, "PBEsol": 10.3}, "factor_at_1_GPa_of_pressure": {"r²SCAN": 0.98, "HSE06": 0.99, "PBEsol": 0.98}, "range_of_the_methods_in_decades": 0.1}}}, "agreement_of_the_methods": "Each of the defect's volumes and slopes has 3 methods. Of the 6 that aren't close to zero, they agree on every sign, and their range is a median 1% of the largest size.", "series_in_r²SCAN": {"hydrostatic_pressure": {"volume_change_%": [-1.5, 0.0, 1.5], "pressure_GPa": [2.8, 0.0, -2.63], "lowest_form": {"mean_distance_from_Au_to_its_2_nearest_O_Å": [1.968, 1.972, 1.976]}, "saddle": {"mean_distance_from_Au_to_its_1_nearest_O_Å": [1.985, 1.987, 1.989]}, "barrier_eV": [0.709, 0.705, 0.698]}, "biaxial_strain_on_(0 0 1)": {"strain_%": [-2.0, -1.0, 0.0, 1.0, 2.0], "stress_GPa": [-6.97, -3.54, 0.0, 3.55, 7.05], "volume_change_per_unit_strain": 1.37, "lowest_form": {"mean_distance_from_Au_to_its_2_nearest_O_Å": [1.96, 1.966, 1.972, 1.978, 1.984]}, "saddle": {"mean_distance_from_Au_to_its_1_nearest_O_Å": [null, 1.954, 1.987, 2.005, 2.023]}, "barrier_eV": [null, 0.675, 0.705, 0.719, 0.727]}, "uniaxial_stress_along_[1 0 0]": {"strain_%": [-1.0, 0.0, 1.0], "stress_GPa": [-1.54, 0.0, 1.56], "volume_change_per_unit_strain": 0.38, "lowest_form": {"mean_distance_from_Au_to_its_2_nearest_O_Å": [1.97, 1.972, 1.975]}, "saddle": {"mean_distance_from_Au_to_its_1_nearest_O_Å": [1.979, 1.987, 1.993]}, "barrier_eV": [0.725, 0.705, 0.683]}}, "run_times": ["r²SCAN relaxation and search for lower states of the perfect supercell, in the DFT code (170 atoms): 139 s on 8 vCPUs (AMD EPYC).", "r²SCAN relaxation and search for lower states, in the DFT code (171 atoms): 250 s on 8 vCPUs (AMD EPYC).", "r²SCAN relaxations and searches for lower states under strain of the perfect supercell, in the DFT code, 3 runs (170 atoms): 254 to 506 s each on 8 vCPUs (AMD EPYC).", "r²SCAN relaxations and searches for lower states under strain, in the DFT code (171 atoms): 1,764 s on 8 vCPUs (AMD EPYC).", "r²SCAN saddle search and search for lower states, in the DFT code (171 atoms): 915 s on 8 vCPUs (AMD EPYC).", "r²SCAN saddle searches and searches for lower states under strain, in the DFT code (171 atoms): 2,540 s on 8 vCPUs (AMD EPYC).", "HSE06 relaxation and search for lower states of the perfect supercell, in the DFT code (170 atoms): 29 s on one H200.", "HSE06 relaxation and search for lower states, in the DFT code (171 atoms): 1,372 s on 16 vCPUs (Intel Xeon).", "HSE06 saddle search and search for lower states, in the DFT code (171 atoms): 690 s on 16 vCPUs (AMD EPYC).", "PBEsol relaxation and search for lower states of the perfect supercell, in the DFT code (170 atoms): 99 s on 8 vCPUs (AMD EPYC).", "PBEsol relaxation and search for lower states, in the DFT code (171 atoms): 121 s on 8 vCPUs (AMD EPYC).", "PBEsol saddle search and search for lower states, in the DFT code (171 atoms): 117 s on 8 vCPUs (AMD EPYC)."]}